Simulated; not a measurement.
{"formula": "BP", "crystal": "BP", "space_group": "F-43m", "property": "how much a point defect lowers the lattice thermal conductivity", "of": {"defect": "Si between the atoms", "charge": 0, "unpaired_electrons": 0, "masses_amu": {"Si": 28.1}, "1e20_per_cm3_as_percent_of_the_atoms": 0.12}, "series": ["Defects between the atoms in BP, at a charge of 0, as scatterers of heat", "Si between the atoms in BP, at each charge, as a scatterer of heat", "Si between the atoms in different crystals, at a charge of 0, as a scatterer of heat"], "method": {"programs": "VASP 6.6.1 for the forces, phono3py 4.13 for three-phonon scattering and the Boltzmann equation, FourPhonon 1.3 for four-phonon scattering, and our own scripts for the sum over the three lowest branches, isotope scattering (by Tamura's formula), relaxations, force constants and T-matrix", "steps": ["The defect's spin and starting structure were taken from a separate search of ours in VASP, among several structures. ", "It was relaxed in r²SCAN in supercells of 64 and 216 sites, and from r²SCAN's structure in HSE06 and in PBEsol in 64, each at that method's own lattice constants. Since one k-point can distort a defect in the small supercell, r²SCAN relaxed it there with 4 symmetric ones, and the force that one alone then leaves was taken out of the other two methods' relaxations. Its distances and stretching constants are given for the large supercell in r²SCAN, and for the small one in the other two.", "In each of those, force constants were calculated for the guest and its first neighbours, and for any far-moved or spin-bearing atoms and their neighbours, by moves of ±0.02 Å, with symmetry used for equivalent atoms. In r²SCAN's small supercell that was done for the nearest 16 atoms, out to about the second neighbours, and every method takes the outer ones' part from there. HSE06 and PBEsol take the change from the small supercell to the large one from r²SCAN. Further out, to about 9 Å, the change in the force constants comes from the defect's strain and the pure crystal's third-order constants.", "Each phonon's rate of scattering is the T-matrix's, which holds to all orders for one defect in an endless crystal (after Mingo and others, 2010). It's averaged over the defect's orientations, multiplied by the concentration, and added to the phonon's other rates. A rate that is given for a frequency is a weighted mean over the phonons within about 12% of it, each scaled to it as the fourth power (or within about 20% and as the square, for the pure crystal's). So near a sharp resonance it can be far from the rate at that very frequency. Mass and bonds interfere, so their separate parts don't add up to the whole. A resonance here is a frequency at which one scattering channel's phase shift rises through an odd multiple of π/2, where that channel scatters as strongly as it can. It may be sharp or very broad, and is counted only if the shift goes on by at least 0.1π before it falls back. The shifts are found with the crystal's spectrum smoothed over about 0.2% of its highest frequency, so a resonance that needs a sharper feature of that spectrum, such as a flat band's edge, isn't counted. In 200 tests on coarser grids of frequencies and wavevectors, 96% gave the same result within 3%. In the others the lowest resonance moved by up to 60%, or was found on only one grid.", "The pure crystal was relaxed in each method, at 0 K and with no thermal expansion. HSE06's was relaxed in r²SCAN with the hybrid's change in the forces and stress added, as found in a supercell of 64 atoms.", "Its harmonic force constants come from moving each atom by ±0.02 Å, in r²SCAN in a supercell of 216 atoms. HSE06's and PBEsol's are those, plus the method's own difference from r²SCAN in 64 atoms. Each supercell has one k-point, away from Γ, and a cutoff of 420 eV. The dipoles' long-range part has VASP's Born charges in PBEsol, and the electronic permittivity in r²SCAN from our DFT code.", "Its third- and fourth-order constants were fitted to the forces in small, randomly shaken supercells, in r²SCAN and in PBEsol. HSE06 has no fit of its own. It takes r²SCAN's, with the third order multiplied by 1.04, the ratio of the two methods' cubic forces in one shaken supercell.", "The conductivity is the lattice's alone, with three-phonon, four-phonon and natural isotope scattering, and is a mean over directions unless one is named. Relaxation times were summed over a mesh of 29,791 wavevectors, except in the three lowest branches, which our own script summed over 6,000 distinct ones that crowd towards Γ. There the three- and four-phonon rates are interpolated, with the three-phonon ones near Γ calculated on meshes two and four times as fine. For longer waves than were calculated, both are taken to fall as the square of the frequency. What the full solution of the Boltzmann equation adds to the relaxation times' result was taken from a mesh of 9,261 wavevectors, and the tunnelling between branches was added."], "known_error": "This method missed our pass mark against measurements at 300 K. For 11 impurities that give few free carriers, r²SCAN's added thermal resistivity is typically off by a factor of 1.6, either way, where the mark was 1.5. The worst three are off by 2.5 to 3, and the conductivity itself typically by 22%. Of 21 pairs of their samples that differ clearly, 15 are in the right order. A twelfth impurity gave no result. No interstitial is in that check. The change in the force constants is cut off beyond the nearest atoms, in every method alike. Against r²SCAN's own forces for a frozen sound wave, on ten dopants, that put the bonds' part of the scattering off by about 10% in the middle of the acoustic band, and by a typical factor of 1.5 (2.7 at worst) at the lowest frequencies tested, either way. Against published calculations of 12 defects, r²SCAN's added resistivity is within 40% for nine. For three shallow dopants it's about two to four times smaller than theirs, which we haven't explained."}, "structure": {"host": {"sites_in_r²SCAN": [["B", "4a", 0.0, 0.0, 0.0], ["P", "4c", 0.25, 0.25, 0.25]], "starting_structure": "a measured one from the Crystallography Open Database"}, "the_guest's_place_in_r²SCAN_as_fractions_of_the_cell": [0.568, 0.068, 0.846], "nearby_atoms_in_r²SCAN_in_Å_from_the_guest_with_x_along_a_and_y_in_the_plane_of_a_and_b": [["Si", 0.0, 0.0, 0.0], ["B", -0.52, -0.52, -1.74], ["P", 1.46, 1.46, -0.06], ["B", -0.31, 2.07, 0.78], ["B", 2.07, -0.31, 0.78], ["P", -1.61, -1.61, -0.5], ["P", -1.44, 0.8, 1.82], ["P", 0.8, -1.44, 1.82], ["B", -2.62, -0.34, 0.68], ["B", -0.34, -2.62, 0.68], ["B", -0.31, -0.31, 2.99], ["P", -1.48, 0.8, -2.73], ["P", 0.8, -1.48, -2.73], ["B", 2.12, 2.12, -1.68], ["P", -1.43, 3.1, -0.44], ["P", 3.1, -1.43, -0.44]]}, "notes": {"on all the methods": ["These values are for this defect alone, spread at random, with no clusters or precipitates. The higher concentrations may be far more than the crystal can dissolve.", "Spin–orbit coupling is left out.", "In r²SCAN, the added resistivity at 1e20 per cm³ changes by 0.22% without the finest mesh of wavevectors, by relaxation times, and by under 0.1% if the second neighbours' own force constants come from the strain alone.", "In the small supercell, one k-point leaves a force of up to 0.25 eV/Å in r²SCAN on the structure that was relaxed with several. So the defect feels its periodic images strongly there, and the other methods' differences from r²SCAN are less sure.", "The pure crystal's own force constants and scattering rates were calculated once beforehand, in 77 core-hours, which the runs below leave out."]}, "run_times": ["r²SCAN relaxation in VASP (65 atoms): 262 s on 32 vCPUs (AMD EPYC).", "r²SCAN relaxation in VASP, 2 runs (65 to 217 atoms): 64 to 704 s each on 16 vCPUs (AMD EPYC).", "r²SCAN force constants in VASP, 9 runs (65 to 217 atoms): 812 to 1,372 s each on 16 vCPUs (AMD EPYC, Intel Xeon).", "the change in the force constants, and the supercell's stability, 4 runs: 1 to 2 s each on 4 vCPUs (AMD EPYC).", "the T-matrix, and the Boltzmann equation in phono3py, 3 runs: 270 to 434 s each on 16 vCPUs (AMD EPYC, Intel Xeon).", "the scattering's phase shifts, for any resonances, 3 runs: 55 to 71 s each on 16 vCPUs (AMD EPYC, Intel Xeon).", "HSE06 relaxation in VASP (65 atoms): 204 s on 16 vCPUs (Intel Xeon).", "HSE06 force constants in VASP (65 atoms): 3,211 s on 16 vCPUs (AMD EPYC).", "PBEsol relaxation in VASP (65 atoms): 51 s on 16 vCPUs (AMD EPYC).", "PBEsol force constants in VASP (65 atoms): 410 s on 16 vCPUs (AMD EPYC)."]}